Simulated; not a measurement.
{"formula": "Pb2PtO6", "space_group": "Pnnm", "property": "band gap under pressure", "method": {"name": "r²SCAN, from cells of slightly less and more volume with the shape and atoms relaxed, at 0 K", "program": "dft", "known_error": "In our tests of r²SCAN on nine mostly stiff crystals without moments, the gap's dE/d ln V was on average 1.0 eV from the measured one and its dE/dP 7 meV per GPa, though a soft crystal's error per GPa can be many times that."}, "notes": ["The slopes leave out spin–orbit coupling, which can change them."], "caution": "The crystal's structure or ground state is in some doubt; see the notes after the results.", "values": {"gap_slope_with_pressure_meV_per_GPa": 31.6, "gap_slope_with_log_volume_eV": -2.8, "least_direct_gap_slope_with_log_volume_eV": -3.38, "hydrostatic_bulk_modulus_GPa": 88.6}, "structure": {"cell": {"a": 4.942, "b": 5.628, "c": 8.975}, "sites": [["Pb", "4e", 0, 0, 0.1898], ["Pt", "2c", 0, 0.5, 0], ["O", "4g", 0.1984, 0.1938, 0], ["O", "8h", 0.2189, 0.6605, 0.1568]], "relaxed_in": "r²SCAN", "starting_structure": "a calculated one from the Alexandria database"}, "ground_state": {"method": "r²SCAN", "program": "dft", "energy_above_hull_meV_per_atom": 18, "band_gap_eV": 0.24, "band_gap_with_spin_orbit_eV": 0.22, "magnetic_order": "none"}, "notes_on_the_results": {"notes": ["With 1% less and more volume (steps of 0.01 in ln V), and the shape and atoms relaxed, the pressure changes by +0.89 and −0.88 GPa, which is a bulk modulus of 88.6 GPa. Each 1% of volume changes a by 0.97%, b by 0.11% and c by −0.08%.", "The r²SCAN gap changes by +29 meV when squeezed and by −27 meV when stretched, so dE/d ln V is −2.80 eV and dE/dP is 31.6 meV per GPa.", "The least direct gap changes by +35 meV when squeezed and by −32 meV when stretched, so its dE/d ln V is −3.38 eV and its dE/dP is 38.1 meV per GPa.", "The remaining notes are on the crystal's structure and ground state.", "In r²SCAN, a gap as narrow as this crystal's is often half the real one, or less."]}, "run_times": {"this_property": ["r²SCAN relaxation in a fixed cell, 8 runs (18 atoms, 150 k-points): from 7 s (2 steps) to 22 s (4 steps) on 16 vCPUs, summing to 1.7 min.", "r²SCAN single point with band energies, 3 runs (18 atoms, bands at 122 k-points): from 7 s (90 k-points) to 17 s (100 k-points) on 16 vCPUs, summing to 34 s.", "Together these used 37 vCPU-minutes."]}}